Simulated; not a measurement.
{"formula": "BaPtAl4Ge2", "space_group": "R-3m", "property": "relaxed structure and formation energy", "method": {"name": "r²SCAN", "program": "dft", "known_error": "On alloys and other crystals with few anions or none in our tests, it missed measured formation enthalpies by 0.05 eV per atom and volumes by 1.5% on average. Its competing phases and elements may have used any of our builds. Put on one zero, their energies agreed within 0.13 meV per atom in nine of ten, but about one magnetic run in fifty ended in another state."}, "notes": ["A learned potential took the relaxation's first steps, and DFT finished it. No distortion of lower symmetry was looked for, except any that an order of spins or orbitals brings, so the crystal may be unstable against one.", "The values with spin–orbit coupling rest on a further run, with no atom moved. All the others leave it out.", "The hull is built from a list of measured and predicted phases of these elements, in the same method. Most of those were relaxed by a learned potential and then loosely by DFT, which in a few left the potential's cell as it was.", "In our tests the cohesive energies of 22 transition metals missed by 0.4 eV per atom on average, and a compound carries its elements' errors in proportion.", "The states at the Fermi level are averaged over about 0.1 eV.", "A label such as Al1 counts that element's sites, in the structure's order.", "The formation energy is relative to bcc Ba, fcc Pt, fcc Al and diamond Ge.", "Our list of phases has no other structure of this formula, so none was compared."], "structure": {"cell": {"a": 4.215, "c": 33.965}, "sites": [["Ba", "3a", 0, 0, 0], ["Pt", "3b", 0, 0, 0.5], ["Al", "6c", 0, 0, 0.1908], ["Al", "6c", 0, 0, 0.4249], ["Ge", "6c", 0, 0, 0.2668]], "relaxed_in": "r²SCAN", "before_relaxation": {"source": "a guess, made by putting other elements into another crystal's structure, and relaxing or resizing it with learned potentials", "space_group": "R-3m", "cell": {"a": 4.227, "c": 33.969}, "sites": [["Ba", "3a", 0, 0, 0], ["Pt", "3b", 0, 0, 0.5], ["Al", "6c", 0, 0, 0.1904], ["Al", "6c", 0, 0, 0.4245], ["Ge", "6c", 0, 0, 0.2666]]}}, "values": {"formation_energy_eV_per_atom": -0.67, "energy_above_hull_meV_per_atom": 1, "cohesive_energy_eV_per_atom": 4.4, "band_gap_eV": 0.0, "states_at_fermi_level_per_eV_per_atom": 0.35, "unenhanced_sommerfeld_coefficient_mJ_per_K2_per_mol_of_atoms": 0.83, "density_g_per_cm3": 5.58, "volume_Å3_per_atom": 21.77, "magnetic_order": "none", "formation_energy_with_spin_orbit_eV_per_atom": -0.67, "band_gap_with_spin_orbit_eV": 0.0, "states_at_fermi_level_with_spin_orbit_per_eV_per_atom": 0.34, "dimensions_of_bonding": 3, "is_polar": false, "nearest_neighbours_Å": {"Pt–Al": 2.55, "Al–Ge": 2.58, "Ba–Ge": 3.32}, "neighbours": {"Ba": "6 Ge at 3.32 Å [octahedron, angles 79 to 101°]", "Pt": "8 Al (2 at 2.55 and 6 at 2.57 Å) [cube]", "Al1": "3 Pt at 2.57 Å, 1 Ge at 2.58 Å and 6 Al (3 at 2.94 and 3 at 2.99 Å)", "Al2": "1 Pt at 2.55 Å, 3 Ge at 2.58 Å and 3 Al at 2.99 Å", "Ge": "4 Al at 2.58 Å and 3 Ba at 3.32 Å"}, "shortest_distances_of_other_pairs_Å": {"Ba–Al": 3.95}, "lowest_mixture_of_other_formulas": [{"formula": "BaAl2Ge2", "space_group": "Pnma", "share_of_atoms": 0.625, "formation_energy_eV_per_atom": -0.495, "structure_is_from": "the Materials Project"}, {"formula": "PtAl2", "space_group": "Fm-3m", "share_of_atoms": 0.375, "formation_energy_eV_per_atom": -0.966, "structure_is_from": "the Materials Project"}], "energy_above_that_mixture_meV_per_atom": 1}, "notes_on_the_results": {"notes": ["The relaxed crystal is itself among the listed phases, one built by analogy with a form of CePtAl₄Ge₂.", "No lower state came from starting with parallel or opposed spins."]}, "run_times": {"relaxation_and_ground_state": ["The learned potential PET-MAD, first guess at the structure, which DFT may not use (8 atoms): 10 s on 4 vCPUs (AMD EPYC).", "r²SCAN single point, 7 runs (8 atoms): from 6 s (392 k-points, light settings) to 13 s (242 k-points, spin-polarised, light settings) on 4 vCPUs (AMD EPYC), summing to 64 s.", "r²SCAN single point, 4 runs (16 atoms, spin-polarised, light settings): from 9 s (121 k-points) to 17 s (196 k-points) on 16 vCPUs (AMD EPYC), summing to 51 s.", "r²SCAN relaxation (8 atoms, 338 k-points, 5 steps): 5 s on 16 vCPUs (AMD EPYC).", "r²SCAN single point with band energies (8 atoms, 338 k-points, bands at 144 k-points): 8 s on 16 vCPUs (AMD EPYC).", "r²SCAN single point with density of states (8 atoms, 98 k-points, 784-point k-mesh for the density of states): 14 s on 4 vCPUs (AMD EPYC).", "r²SCAN+SOC single point with density of states (8 atoms, 98 k-points, 784-point k-mesh for the density of states): 13 s on 16 vCPUs (AMD EPYC).", "Together these used 26 vCPU-minutes."]}}